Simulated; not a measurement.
{"formula": "Na2ZnSiO4", "space_group": "Pc", "property": "spontaneous polarisation and its reversal", "method": {"name": "r²SCAN, by the Berry phase along a path from a relaxed non-polar structure, at 0 K", "program": "The DFT code, with our own scripts for that structure, the path, the branch and the barrier", "known_error": "The error of these figures isn't known, since our tests against measurement counted no such run."}, "notes": ["Of six far references that were found, DFT was given only the two that a learned potential, PET-OMat, chose after relaxing each itself. No value here is the potential's.", "References were sought only in the crystal's primitive cell. An antipolar order that needs a larger cell wasn't tried, and could lie far lower, even below the crystal.", "The search can miss a real ferroelectric, as in our tests it did NaNO₂, which reverses by turning its groups.", "The remaining notes are on the crystal's structure and ground state.", "The gap in r²SCAN is typically 20 to 30% too narrow, by our tests."], "caution": "Some of these results are doubtful; see the notes after them.", "values": {"spontaneous_polarisation_μC_per_cm2": null, "switching_barrier_upper_bound_meV_per_atom": null, "polar_well_depth_upper_bound_meV_per_atom": null, "ideal_switching_field_upper_bound_MV_per_cm": null}, "structure": {"cell": {"a": 5.234, "b": 5.447, "c": 8.751, "beta": 126.93}, "sites": [["Na", "2a", 0, 0.1836, 0], ["Na", "2a", 0.2597, 0.3223, 0.7552], ["Zn", "2a", 0.496, 0.188, 0.5058], ["Si", "2a", 0.7392, 0.3128, 0.2532], ["O", "2a", 0.0711, 0.2092, 0.4471], ["O", "2a", 0.4563, 0.2896, 0.28], ["O", "2a", 0.6291, 0.1584, 0.0613], ["O", "2a", 0.7904, 0.3976, 0.7258]], "relaxed_in": "r²SCAN", "starting_structure": "a measured one from the Crystallography Open Database"}, "ground_state": {"method": "r²SCAN", "program": "dft", "energy_above_hull_meV_per_atom": 0, "magnetic_order": "none"}, "notes_on_the_results": {"notes": ["This run failed a check, so its figures are only in these notes, as calculated, and aren't given as values. The route that was found is so long and so high that it says little of the crystal's own polarisation.", "The polarisation came out as 26.2 μC/cm², along +a. The polarisation is the change from the reference, a non-polar structure halfway to the reversed crystal, on the one branch that the Berry phase follows over 11 points of a path from there to the crystal, which are interpolated and not relaxed. It is the charge that this route carries, and one that moves other atoms, or turns whole molecules, can give another size or the opposite sign.", "Relaxed with its symmetry held, the reference has space group P2/c, and came out 522 meV per atom above the crystal.", "With its own axes and origin, it has a = 5.853 Å, b = 5.544 Å, c = 6.909 Å and beta = 125.28°, with Na at 2a (0, 0, 0), Na at 2f (0.5, 0.4743, 0.25), Zn at 2e (0, 0.4483, 0.25), Si at 2d (0.5, 0, 0), O at 2e (0, 0.7721, 0.25), O at 2f (0.5, 0.0446, 0.25) and O at 4g (0.3183, 0.2536, 0.438).", "From the reference to the crystal, the crystal's sites move along the polarisation by Na1 −0.57, Na2 +0.77, Zn −0.62, Si +0.67, O1 +0.08, O2 −0.32, O3 −0.21 and O4 +0.45 Å, measured from the mean of the O atoms. The largest shift in any direction is 1.40 Å, of O.", "Barrier to reversal: at most 621 meV per atom, at 58% of the way from the crystal to the reference. The points between the two are interpolated and not relaxed, so the hump may be far smaller or absent on a better path, and another route could be easier. Without the hump, the barrier would be the reference's own height.", "No switching field is given, since the polarisation, as interpolated over 8 even steps, grows only slowly along part of the path, or falls there.", "The path has a gap at every point that was calculated, and the reference's is 2.33 eV.", "Another reference, in space group P2/c, lies 381 meV per atom above the crystal, so the polar well is at most that deep. Its unrelaxed path's barrier is 639 meV per atom. By that route the polarisation would be 15.9 μC/cm² along −a, since other atoms end in other places, and so more or less charge is carried across the crystal.", "The search found only far references, which take a large shear, or a shift of over 1.2 Å for some atom or 0.56 Å as a root mean square. A real crystal may well not switch by so long a route.", "A path with a barrier of over 300 meV per atom doesn't show that a field could reverse the crystal."]}, "run_times": {"this_property": ["The learned potential PET-OMat, screening of polarisation-switching paths (16 atoms, 6 paths): 35 s on 4 vCPUs (Intel Xeon).", "r²SCAN relaxation, 4 runs (16 atoms): from 6 s (48 k-points, 2 steps) to 16 s (54 k-points, 13 steps) on 16 vCPUs, summing to 45 s.", "r²SCAN single point, 2 runs (16 atoms): 6 s (192 k-points) and 7 s (240 k-points) on 16 vCPUs (AMD EPYC).", "r²SCAN single point with band energies, 2 runs (16 atoms, 48 k-points): 7 s (bands at 127 k-points) and 11 s (bands at 102 k-points) on 16 vCPUs (AMD EPYC).", "r²SCAN single point with band energies, 2 runs (16 atoms, 48 k-points): 24 s (bands at 16 k-points) and 29 s (bands at 24 k-points) on 4 vCPUs (Intel Xeon).", "r²SCAN single point with Berry-phase polarisation, 22 runs (16 atoms): from 7 s to 16 s (both of those: 252 k-points) on 16 vCPUs, summing to 4.1 min.", "Together these used 91 vCPU-minutes."]}}